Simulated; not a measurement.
{"formula": "K2ZrGe2O7", "space_group": "C2/c", "property": "Seebeck coefficient against doping and temperature", "of": {"carriers": "electrons"}, "method": {"name": "Boltzmann equation at a constant relaxation time, on HSE06's bands with spin–orbit coupling, as our own script fitted them to its levels and r²SCAN's", "program": "The DFT code and BoltzTraP2 26.3.1", "known_error": "In our only tests with gaps over 1 eV in r²SCAN, on three oxides and TiCoSb, whose gaps reach 2.2 eV, it fell short of all 14 measured coefficients, typically by a third. Our checks add no k-points between the lines that a note describes, so a value can occasionally be off by several times what they show, above all where many bands cross near an edge, as in a supercell."}, "notes": ["Each mass is that of one parabolic band with as many electrons and the same conductivity or Seebeck coefficient.", "The values without an axis are for grains of all orientations side by side. In so low a symmetry the axes are the conductivity's principal ones, which are found anew at each doping and temperature.", "While one sign of carrier conducts, the coefficient depends on how the relaxation time changes with energy, and not on its length. The second set of values has scattering in proportion to the density of states, which in doped crystals missed measurements by more, nearly always falling short, and sometimes had the wrong sign.", "Doping only moves the Fermi level in the static crystal's bands, which is crude at 10²¹ per cm³. Phonon drag and polarons are left out, and whether the crystal can be so doped or so heated isn't calculated.", "The remaining notes are on the crystal's structure and ground state.", "The gap in r²SCAN is typically 20 to 30% too narrow, by our tests."], "structure": {"cell": {"a": 9.992, "b": 5.56, "c": 12.964, "beta": 105.21}, "sites": [["K", "8f", 0.1502, 0.2088, 0.6795], ["Zr", "4c", 0.25, 0.25, 0], ["Ge", "8f", 0.0363, 0.2811, 0.3781], ["O", "4e", 0, 0.1391, 0.25], ["O", "8f", 0.1221, 0.4488, 0.8716], ["O", "8f", 0.1268, 0.3404, 0.1022], ["O", "8f", 0.1319, 0.0599, 0.4587]], "relaxed_in": "r²SCAN", "starting_structure": "a measured one from the Crystallography Open Database"}, "values": {"net_doping_per_cm3": [1e+18, 1e+19, 1e+20, 1e+21], "seebeck_coefficient_microvolt_per_K": {"300 K": [-400, -210, -67, -35], "600 K": [-491, -296, -124, -56], "900 K": [-551, -354, -174, -72]}, "seebeck_coefficient_with_scattering_by_density_of_states_microvolt_per_K": {"300 K": [-354, -168, -39, 44], "600 K": [-440, -245, -77, 50], "900 K": [-489, -292, -110, 35]}, "seebeck_coefficient_by_axis_microvolt_per_K": {"best conducting": {"300 K": [-401, -211, -68, -46], "600 K": [-494, -299, -129, -72], "900 K": [-559, -363, -185, -91]}, "second": {"300 K": [-400, -210, -67, -33], "600 K": [-491, -296, -124, -50], "900 K": [-550, -353, -173, -65]}, "third": {"300 K": [-399, -208, -65, -10], "600 K": [-487, -291, -116, -17], "900 K": [-538, -341, -156, -29]}}, "conductivity_over_relaxation_time_1e18_per_ohm_m_s": {"300 K": [0.057, 0.57, 5.3, 31], "600 K": [0.054, 0.54, 5.0, 29], "900 K": [0.05, 0.49, 4.6, 26]}, "conductivity_over_relaxation_time_by_axis_1e18_per_ohm_m_s": {"best conducting": {"300 K": [0.066, 0.65, 6.2, 45], "600 K": [0.063, 0.63, 6.0, 42], "900 K": [0.059, 0.59, 5.6, 39]}, "second": {"300 K": [0.061, 0.6, 5.6, 32], "600 K": [0.057, 0.57, 5.3, 30], "900 K": [0.052, 0.52, 4.8, 27]}, "third": {"300 K": [0.045, 0.45, 4.1, 15], "600 K": [0.042, 0.42, 3.8, 14], "900 K": [0.037, 0.37, 3.3, 13]}}, "fermi_level_above_the_conduction_band_bottom_eV": {"300 K": [-0.05, 0.01, 0.15, 0.49], "600 K": [-0.17, -0.04, 0.13, 0.46], "900 K": [-0.3, -0.12, 0.1, 0.43]}, "conductivity_mass_in_electron_masses": {"300 K": [0.49, 0.5, 0.53, 0.91], "600 K": [0.52, 0.52, 0.56, 0.98], "900 K": [0.57, 0.57, 0.62, 1.1]}, "seebeck_mass_in_electron_masses": {"300 K": [0.48, 0.48, 0.49, 1.2], "600 K": [0.49, 0.49, 0.51, 0.94], "900 K": [0.52, 0.52, 0.55, 0.83]}, "highest_power_factor_over_relaxation_time_1e10_W_per_m_K2_s": {"300 K": 3.8, "600 K": 8.9, "900 K": 15}, "doping_at_that_power_factor_per_cm3": {"300 K": 1e+21, "600 K": 9e+20, "900 K": 5e+20}, "seebeck_coefficient_at_that_power_factor_microvolt_per_K": {"300 K": -35, "600 K": -58, "900 K": -94}, "with_a_coefficient_of_at_least_100_microvolt_per_K": {"highest_power_factor_over_relaxation_time_1e10_W_per_m_K2_s": {"300 K": 2.9, "600 K": 7.8, "900 K": 15}, "doping_at_that_power_factor_per_cm3": {"300 K": 3e+19, "600 K": 8e+19, "900 K": 4e+20}, "seebeck_coefficient_at_that_power_factor_microvolt_per_K": {"300 K": -135, "600 K": -136, "900 K": -100}}, "gap_of_these_bands_eV": 5.94}, "ground_state": {"method": "r²SCAN", "program": "dft", "energy_above_hull_meV_per_atom": 0, "magnetic_order": "none"}, "notes_on_the_results": {"notes": ["The bands are r²SCAN's, corrected by a fit to HSE06's own levels at 36 k-points. Near the edges the fit misses a point that is left out of it by about 3 meV, on average.", "The bands have a gap of 5.94 eV, against a gap of 4.82 eV in r²SCAN with spin–orbit coupling.", "The sums count the calculated bands' states within 1.2 eV of the band edges, with BoltzTraP2's limit on the Fermi function's argument (fd._FD_XMAX) set to 60. For the second set, our script finds the mean squared velocity at each energy in bins of 0.005 meV, on up to eight randomly shifted k-meshes.", "BoltzTraP2 interpolated the bands from 627 k-points that symmetry leaves distinct, and misses further points near the edges by about 1 meV. The crystal's lattice planes lie up to 12.5 Å apart, so each k-point near a band edge was put on a line of 16 across the zone, at right angles to those planes. As a check, the sums were repeated with lines of half as many, and with a Fourier series that is smoother from one line to the next, each time with other random shifts. That changes the given tables of Seebeck coefficients and conductivities by 4% or less, with a coefficient's size taken as at least 86 μV/K and at most 500.", "The highest power factor is sought among the dopings of 10¹⁷ to 10²¹ per cm³ that give the coefficient the carriers' own sign, and leave the Fermi level within 0.5 eV of the gap. At 300 K it is still rising at one of those limits. At 300, 600 and 900 K its coefficient is under 100 μV/K in size, so the carriers' own conduction of heat would leave a poor thermoelectric."]}, "run_times": {"this_property": ["r²SCAN+SOC single point with band energies, 6 runs (24 atoms, 32 k-points): from 12 s (bands at 10 k-points) to 34 s (bands at 67 k-points) on 16 vCPUs, summing to 2.5 min.", "Gaussian-process model of a hybrid's correction to the bands, 3 runs: 1 to 2 s each on 4 vCPUs (Intel Xeon), summing to 4 s.", "HSE06+SOC single point with band energies, 4 runs (24 atoms, 15 k-points, light settings): from 52 s (bands at 9 k-points) to 71 s (bands at 6 k-points) on 32 vCPUs, summing to 3.9 min.", "r²SCAN+SOC single point with band energies, 7 runs (24 atoms, 32 k-points): from 42 s (bands at 71 k-points) to 3.9 min (bands at 72 k-points) on 16 vCPUs (Intel Xeon), summing to 13 min.", "BoltzTraP2, band interpolation and Boltzmann transport, 3 runs (24 atoms, 24 bands): from 43 s (319 irreducible k-points) to 61 s (627 irreducible k-points) on 4 vCPUs (AMD EPYC), summing to 2.7 min.", "Together these used 6.4 vCPU-hours."]}}